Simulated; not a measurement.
{"formula": "BaNd2CuO5", "space_group": "P4/mbm", "property": "the electronic and static permittivities, Born charges and optical vibrations at Γ", "method": {"name": "the dielectric response, starting from the crystal as relaxed in r²SCAN+D4", "program": "our DFT code", "run_in": "r²SCAN+D4, with HSE06's ε∞", "as_run": ["Our DFT code calculated the vibrations at Γ and the Born charges in r²SCAN+D4, from the forces and the Berry phases with atoms moved, for the relaxed crystal, in its magnetic order. Perturbation theory here doesn't take that functional with spin, so the electronic permittivity is HSE06's, on the same structure. In our tests HSE06's electronic permittivity was 5% below the measured one in MnO, and 7 to 25% below PBEsol+U's in four oxides."], "by_quantity": ["birefringence: HSE06, on the structure from r²SCAN+D4, of the electrons alone, at long wavelengths; in size", "electronic permittivity: HSE06, on the structure from r²SCAN+D4", "refractive index: HSE06, on the structure from r²SCAN+D4, of the electrons alone, at long wavelengths"], "in_general": "Perturbation theory gives the electronic permittivity and, except in most magnets, the Born charges. Where it can't take the ground state's functional, another stands in. Harmonic vibrations give the ions' part. Against measurements, r²SCAN's electronic permittivity was typically 5% off (HSE06's 2%), at worst 31% high or 66% low, and the top frequency 3%. Across 120 crystals, r²SCAN's static permittivity was typically 4% off below 20, and 21% above. Our DFT code gives the electrons' response and force constants. A repeat uses VASP. Our own scripts take slopes where runs give only forces or Berry phases, impose symmetry and sum rules, find the modes, and apply Gonze and Lee's formulas.", "caveats": ["Our PAW files hold the 4f electrons of Nd in the core, as those of a trivalent ion, so its 4f moments and levels are left out unless a method treats that shell by name."]}, "notes": ["Our DFT code calculated the vibrations at Γ and the Born charges in r²SCAN+D4, from the forces and the Berry phases with atoms moved, for the relaxed crystal, in its magnetic order. Perturbation theory here doesn't take that functional with spin, so the electronic permittivity is HSE06's, on the same structure. In our tests HSE06's electronic permittivity was 5% below the measured one in MnO, and 7 to 25% below PBEsol+U's in four oxides."], "structure": {"cell": {"a": 6.704, "c": 5.811}, "sites": [["Ba", "2a", 0, 0, 0], ["Nd", "4h", 0.1722, 0.6722, 0.5], ["Cu", "2d", 0, 0.5, 0], ["O", "2b", 0, 0, 0.5], ["O", "8k", 0.361, 0.861, 0.2411]], "relaxed_in": "r²SCAN+D4", "starting_structure": "a measured one from the Crystallography Open Database"}, "values": {"electronic_permittivity": "4.44 (in HSE06, on the structure from r²SCAN+D4)", "static_permittivity": 20.1, "refractive_index": "2.108 (in HSE06, on the structure from r²SCAN+D4)", "birefringence": "0.023 (in HSE06, on the structure from r²SCAN+D4)", "lowest_optical_vibration_at_Γ_in_cm⁻¹": "88 (in r²SCAN+D4)", "highest_vibration_at_Γ_without_the_longitudinal_shift_in_cm⁻¹": "655 (in r²SCAN+D4)", "highest_vibration_at_Γ_with_the_longitudinal_shift_in_cm⁻¹": 657}, "notes_on_the_results": {"notes": ["Electronic permittivity ε∞, with the ions held: 4.41 in the plane of a and b and 4.51 along c, with a mean of 4.44. Well below the gap and above the vibrations, the mean gives a refractive index of 2.108, and the birefringence is 0.023, with the higher index for a field along c.", "Born charges in e, as means over directions: Ba +2.79, Nd +4.08 (principal values +3.75, +3.83 and +4.66), Cu +1.49 (principal values +0.21, +1.77 and +2.50), O1 −2.68 (principal values −2.98, −2.98 and −2.08), O2 −2.44 (principal values −3.10, −2.13 and −2.09).", "Static permittivity, with the ions free and the cell held: 20.2 in the plane of a and b and 19.9 along c, with a mean of 20.1. Of the 15.6 that the ions add to the mean, 3.03 comes from the vibration at 250 cm⁻¹ (kinetic energy 71% O and 27% Cu), 3.01 from that at 150 cm⁻¹ (66% Cu, 18% O and 11% Nd) and 2.57 from that at 106 cm⁻¹ (72% Ba and 12% O). The lowest vibration that adds 0.1 or more is at 95 cm⁻¹ (72% Ba and 25% Nd), and adds 0.71. The polar vibrations' mean frequency, weighted by what each adds and taken over inverse squares, is 162 cm⁻¹.", "Optical vibrations at Γ, without the longitudinal shift, run from 88 to 655 cm⁻¹, and number 51. The lowest one's kinetic energy is 92% Ba, and the highest one's 99% O. With the field that a long polar wave brings, the highest frequency in any direction is 657 cm⁻¹, and that vibration's kinetic energy is 87% O.", "For comparison, the crystal was relaxed again and calculated wholly in PBEsol, with a U of 7 eV on Cu, without dispersion forces. Its volume there is 1.1% smaller. That gives a mean electronic permittivity of 5.39 and a static one of 23.0, with the lowest vibration at 84 cm⁻¹."]}, "run_times": {"this_calculation": ["Our DFT code, r²SCAN+D4 finite-difference Γ-point phonons with their ground state (18 atoms, 54 k-points, spin-polarised): 4.0 min on 16 vCPUs (AMD EPYC).", "Our DFT code, r²SCAN+D4 single point with Berry-phase polarisation (18 atoms, 5×5×5 k-mesh, spin-polarised): 47 s on 4 vCPUs (AMD EPYC).", "Our DFT code, r²SCAN+D4 single point with Berry-phase polarisation, 13 runs (18 atoms, 5×5×5 k-mesh, spin-polarised): 30 s to 2.4 min each on 16 vCPUs, summing to 16 min.", "Our DFT code, HSE06 single point (18 atoms, 3×3×3 k-mesh, spin-polarised): 74 s on 16 vCPUs (AMD EPYC).", "Our DFT code, HSE06 DFPT permittivity and Born charges with their ground state (18 atoms, 3×3×3 k-mesh, 6×6×6 k-mesh for the field's response in a reduced basis, 2×2×2 k-mesh for the exact exchange in that response, spin-polarised): 27 min on 32 vCPUs (AMD EPYC).", "Our DFT code, PBEsol+U single point, 5 runs (18 atoms, spin-polarised): from 5 s (24 k-points, light settings) to 22 s (144 k-points) on 4 vCPUs (AMD EPYC), summing to 50 s.", "Our DFT code, PBEsol+U search for the lowest filling of the orbitals, 2 runs (18 atoms, 3×3×3 k-mesh, spin-polarised, light settings): 5 to 6 s each on 4 vCPUs (AMD EPYC).", "Our DFT code, PBEsol+U relaxation (18 atoms, 36 k-points, spin-polarised, 7 steps): 52 s on 4 vCPUs (AMD EPYC).", "Our DFT code, PBEsol+U single point with band energies, 3 runs (18 atoms, 144 k-points, spin-polarised): from 9 s (bands at 22 k-points) to 33 s (bands at 40 k-points) on 16 vCPUs, summing to 75 s.", "Our DFT code, PBEsol+U DFPT Γ-point phonons, permittivity and Born charges with their ground state (18 atoms, 54 k-points, 360-point k-mesh for the field's response in a reduced basis, spin-polarised): 13 min on 16 vCPUs (Intel Xeon).", "Together these used 24 vCPU-hours."]}}